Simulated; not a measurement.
{"formula": "RbSF5", "space_group": "Pnma", "property": "orbital make-up of the electronic states", "method": {"name": "r²SCAN, with Löwdin's projections of the states", "program": "our DFT code", "known_error": "In our tests on 61 crystals, our DFT code and VASP agreed within 0.05 eV on a centre and 1 point on a share nine times in ten, but another choice of orbitals often changes a share by 10 to 60% of itself, and typically moves a centre by 0.1 eV, or by 0.3 for an early metal's d and 0.7 for a metal's p."}, "notes": ["Our DFT code projects the states on free atoms' orbitals, made orthogonal by Löwdin's method, and our own script averages over energy, so counts and shares are approximate.", "A shell's centre is the mean energy of the middle 80% of its filled states, over all its element's atoms, and its marks are the means around their 10% and 90% points. Its count includes its share of the bonds, so a formally empty shell has one too.", "What a shell has below the lowest energy that is counted, as in the 2s bands of N, O and F, is left out, so its count can be short.", "Energies are from the valence-band top, and states are counted down to −12 eV, or −17 for Rb 4p. A shell may have gaps between its marks, so its centre is a mean and needn't be a level. Weight in a distant band can pull a mark far out, and the centre too.", "The shares of the highest filled and the lowest empty state are means over any states that are degenerate with them. Those within 0.3 eV can differ, since a flatter band nearby can outweigh that state.", "The rest of the states lies in shells that aren't named, such as most elements' outer s, or in no orbital, as between the atoms. Most metals' empty p shells aren't projected on, so their neighbours' counts and shares take in part of that weight.", "These states are calculated without spin–orbit coupling, which would split Rb 4p.", "The remaining notes are on the crystal's structure and ground state.", "The gap of a halide in r²SCAN is typically 25 to 35% too narrow, by our tests."], "structure": {"cell": {"a": 9.845, "b": 6.105, "c": 7.652}, "sites": [["Rb", "4c", 0.1581, 0.25, 0.1515], ["S", "4c", 0.0951, 0.25, 0.651], ["F", "4c", 0.2508, 0.25, 0.7138], ["F", "8d", 0.0746, 0.0447, 0.8123], ["F", "8d", 0.1469, 0.0508, 0.5029]], "relaxed_in": "r²SCAN", "starting_structure": "a measured one from the Crystallography Open Database"}, "values": {"filled_shells": {"Rb 4p": {"electrons_per_atom": 6.0, "centre_eV": -8.09, "lower_mark_eV": -8.2, "upper_mark_eV": -7.6}, "S 3p": {"electrons_per_atom": 1.8, "centre_eV": -6.24, "lower_mark_eV": -7.5, "upper_mark_eV": -0.1}, "F 2p": {"electrons_per_atom": 5.4, "centre_eV": -3.68, "lower_mark_eV": -7.0, "upper_mark_eV": -2.0}}, "shares_within_0.3_eV_of_the_valence_band_top_percent": {"F 2p": 59, "S 3p": 16, "the rest": 24}, "shares_within_0.3_eV_of_the_conduction_band_bottom_percent": {"S 3p": 45, "F 2p": 30, "the rest": 25}, "shares_of_the_highest_filled_state_percent": {"F 2p": 59, "S 3p": 17, "the rest": 23}, "shares_of_the_lowest_empty_state_percent": {"S 3p": 45, "F 2p": 29, "the rest": 26}}, "ground_state": {"method": "r²SCAN", "program": "our DFT code", "energy_above_hull_meV_per_atom": 0, "magnetic_order": "none"}, "notes_on_the_results": {"notes": ["The highest energy at which Rb 4p holds most of the states is −7.99 eV, and the next band begins 0.50 eV above that."]}, "run_times": {"this_property": ["Our DFT code, r²SCAN single point with density of states (28 atoms, 48 k-points, 432-point k-mesh for the density of states): 49 s on 16 vCPUs (AMD EPYC)."]}}